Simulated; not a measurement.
{"material": "amorphous Zn₄₉Si₃₀In₂₁ oxide", "nominal_atomic_percent": {"In": 8.73, "O": 58.42, "Si": 12.47, "Zn": 20.37}, "how_its_cells_were_made": "The learned potential PET-MAD-S 1.6 cooled 6 melts of about 98 atoms (starting temperature 3400 to 4000 K) at 75 to 88 K/ps, with its pressure corrected to DFT's, to 45% of their starting temperature, and then to 300 K in a few ps. VASP, in r²SCAN+rVV10 without spin, then relaxed each glass's atoms and volume at 0 K. Springs kept the hot anions from pairing. So fast a quench leaves more disorder than a real glass has, and the composition may really crystallise or unmix.", "cell": "Number 4 of 6. One cell's values scatter about the glass's.", "atoms_in_the_cell": {"In": 8, "O": 56, "Si": 12, "Zn": 20}, "structure": {"method": "A learned potential's quench, last relaxed in r²SCAN+rVV10 by our DFT code.", "cubic_cell_side_angstrom": 10.604, "positions_angstrom": {"In": [[4.75, 0.96, 10.5], [8.76, 6.34, 9.01], [9.06, 1.56, 6.71], [9.45, 1.13, 10.56], [5.67, 6.5, 0.88], [1.69, 1.17, 1.29], [6.21, 9.38, 5.35], [0.04, 4.42, 6.9]], "O": [[0.6, 2.33, 10.3], [5.35, 7.69, 8.98], [10.07, 4.73, 8.89], [6.05, 0.54, 1.49], [8.62, 4.1, 6.21], [10.29, 8.95, 7.89], [9.94, 1.24, 4.85], [2.93, 3.84, 6.01], [4.58, 4.76, 0.39], [2.02, 1.2, 3.4], [3.99, 7.59, 1.52], [0.36, 2.34, 7.09], [1.99, 7.97, 9.59], [0.7, 10.36, 0.05], [5.19, 2.3, 9.0], [9.52, 6.45, 6.83], [9.91, 4.68, 1.33], [2.03, 4.93, 1.13], [2.9, 8.81, 7.02], [6.44, 8.43, 0.56], [8.01, 9.58, 6.46], [3.62, 3.9, 2.87], [0.53, 3.92, 4.57], [4.11, 5.6, 7.87], [3.43, 10.41, 1.03], [5.96, 2.96, 2.38], [2.48, 3.85, 8.63], [3.26, 2.52, 0.67], [6.4, 9.09, 3.38], [8.7, 6.66, 2.56], [5.09, 7.57, 5.62], [6.19, 5.98, 2.84], [10.27, 1.71, 2.26], [8.19, 4.23, 3.53], [7.18, 5.82, 7.6], [3.1, 6.37, 3.99], [1.12, 8.12, 5.05], [7.86, 8.45, 8.84], [8.87, 0.44, 8.48], [7.87, 1.38, 3.22], [2.67, 0.43, 8.38], [8.72, 9.9, 0.56], [5.97, 10.32, 9.24], [9.44, 9.85, 3.18], [7.63, 5.77, 0.23], [1.61, 5.86, 7.0], [2.59, 0.64, 5.77], [4.9, 10.5, 6.68], [4.5, 1.66, 4.14], [7.88, 2.3, 0.64], [5.5, 4.08, 4.74], [1.13, 8.15, 1.96], [3.74, 9.69, 4.01], [7.11, 1.73, 6.21], [7.6, 6.32, 4.99], [9.81, 7.03, 0.11]], "Si": [[7.67, 5.75, 3.45], [4.89, 3.13, 3.58], [8.19, 5.66, 6.34], [3.26, 0.61, 4.24], [2.81, 4.77, 7.3], [3.37, 4.03, 1.23], [6.39, 8.82, 9.6], [3.3, 10.38, 7.01], [9.03, 6.0, 1.09], [6.99, 1.81, 1.86], [9.42, 0.84, 3.37], [8.75, 9.5, 7.89]], "Zn": [[2.57, 8.72, 0.63], [10.02, 3.67, 2.97], [2.2, 4.8, 4.46], [2.34, 6.64, 2.17], [10.29, 8.81, 0.76], [1.61, 2.1, 8.63], [1.13, 2.1, 5.16], [7.59, 9.47, 1.98], [0.54, 7.62, 6.73], [5.99, 1.24, 7.67], [4.77, 9.33, 2.29], [0.56, 4.32, 10.43], [4.48, 4.0, 9.2], [4.97, 6.06, 4.34], [7.27, 3.17, 4.96], [1.24, 9.62, 8.94], [0.27, 8.71, 3.59], [3.04, 8.07, 5.06], [5.58, 6.77, 7.24], [3.43, 7.54, 8.54]]}}, "density": {"method": "The volume that VASP's r²SCAN+rVV10 gave after the learned potential's quench.", "known_error": "It was 4% from the measured density (root mean square) in 45 oxide glasses and dense films.", "g_per_cm3": 4.82}, "thermal_conductivity": {"method": "Calculated by the harmonic theory of Allen and Feldman, in r²SCAN+rVV10 without spin, by our plane-wave PAW DFT code. That relaxed the cell's atoms again at its volume, to 0.003 eV/Å, and found its force constants by perturbation theory, at 500 eV and Γ. They were interpolated to 4×4×4 wavevectors, with the long-ranged forces of the Born charges. A mode's diffusivity sums its couplings to the others by the heat flux, and we gave that sum's delta function a Gaussian's standard deviation of 1.2 meV, which is four spacings of the lower half of the modes. The modes have Bose–Einstein statistics, and the structure is frozen at every temperature. Anharmonicity, the long free paths of sound waves, any electrons' heat and a film's interfaces are left out.", "known_error": "It usually reads low, and it failed its check on films. For about 55 bulk oxide glasses at room temperature, it gave a median 0.8 of the measured value, and 0.65 to 1.1 for eight in ten. About a quarter of those were measured as diffusivities, which we multiplied by our own heat capacities. For 19 oxide and nitride films the median was 0.8 too, but that range was 0.5 to 1.6, and it predicted the changes between one laboratory's films no better than assuming none. In–Zn and In–Ga–Zn oxides read 0.45 to 0.75, and no oxide of Hf or Zr could be checked. Other temperatures are nearly unchecked, and the cold values can be much lower still, as Si₃N₄'s was at 100 K.", "at_300_k_w_per_m_k": 0.66, "along_x_y_and_z_at_300_k_w_per_m_k": [0.702, 0.583, 0.693], "by_temperature_w_per_m_k": {"100 K": 0.396, "150 K": 0.504, "200 K": 0.575, "250 K": 0.624, "300 K": 0.66, "400 K": 0.706, "500 K": 0.733, "600 K": 0.75}}, "dielectric_response": {"method": "Perturbation theory in r²SCAN+rVV10 by our DFT code, on a shifted 2×2×2 mesh, with the ions' part from the harmonic modes at Γ. One soft mode can dominate that part in a cell.", "known_error": "These weren't themselves checked against measurements. In 356 oxide cells both constants were a median 2% above those of a method in VASP, whose static constant erred by about 25% against measured oxides. That one was 1.6 to 1.8 times too high for five of nine films with much La or Zr, and only 0.4 to 0.6 of the four highest measured constants, those of Nb₂O₅, SrTa₂O₆, LaLuO₃ and a bismuth borate.", "electronic_dielectric_constant": 3.42, "static_dielectric_constant": 11.5, "mean_born_charges_e": {"In": 3.18, "O": -1.89, "Si": 3.17, "Zn": 2.11}}, "run_times": ["r²SCAN+rVV10 relaxation, perturbation theory with a field and Allen–Feldman sums in our DFT code (96 atoms): 475 s on 16 vCPUs (AMD EPYC)."]}